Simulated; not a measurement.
{"formula": "La4FeSb2S10", "space_group": "Pbcm", "property": "the paramagnet's gap, local moment and mass enhancement, from its frontier d bands alone", "method": {"name": "DMFT on the frontier bands, starting from the crystal as relaxed in r²SCAN", "program": "w2dynamics 1.1.5; Quantum ESPRESSO 7.5; our DFT code; TRIQS 4.0.2", "settings": {"bands": "r2scan", "kelvin": 600}, "run_in": "r²SCAN+DMFT on the frontier bands at 600 K", "by_quantity": ["band gap: r²SCAN+DMFT on the frontier bands at 600 K, paramagnetic"], "in_general": "Dynamical mean-field theory, by quantum Monte Carlo without magnetic order, on only the r²SCAN d bands at the Fermi level, which must stand apart. U and J come from the constrained RPA, raised by 15% (PBEsol's by 30%) where only some d orbitals count. Only density–density terms are kept. Correlations between atoms, spin–orbit coupling and other bands, which may narrow a gap, are left out. Quantum ESPRESSO gives the bands, our DFT code U and J, w2dynamics the impurity's solution, and TRIQS the lattice sums. Our own scripts choose the bands, run the loop, fit the self-energy, and derive gaps, masses and γ.", "caveats": ["The gap is found from a self-energy that is continued from imaginary frequencies, so gaps that differ by under about 0.4 eV may differ only by noise.", "Whether and by how much the calculated U and J are raised was chosen here to suit measured gaps and heat capacities, perhaps including this crystal's."]}, "values": {"paramagnet's_state_by_DMFT_on_the_frontier_bands_(insulator_semimetal_bad_metal_damped_metal_or_Fermi_liquid)": "insulator", "paramagnet's_gap_by_DMFT_on_the_frontier_bands_in_eV": 0.5, "gap_clear_of_the_other_bands_in_DMFT_on_the_frontier_bands": true, "mass_enhancement_by_DMFT_on_the_frontier_bands": null, "electronic_heat_capacity_coefficient_γ_by_DMFT_on_the_frontier_bands_per_formula_unit_in_mJ/(mol_K²)": null, "paramagnet's_lasting_local_moment_along_one_axis_by_DMFT_on_the_frontier_bands_in_μB": 4.0, "instantaneous_local_moment_along_one_axis_by_DMFT_on_the_frontier_bands_in_μB": 3.99}, "structure": {"cell": {"a": 15.109, "b": 7.679, "c": 13.352}, "sites": [["La", "4c", 0.1245, 0.25, 0], ["La", "4c", 0.6256, 0.25, 0], ["La", "4d", 0.1907, 0.618, 0.25], ["La", "4d", 0.4376, 0.3773, 0.25], ["Fe", "4c", 0.3767, 0.25, 0], ["Sb", "4d", 0.0366, 0.9566, 0.25], ["Sb", "4d", 0.2841, 0.0455, 0.25], ["S", "4d", 0.1265, 0.2354, 0.25], ["S", "4d", 0.3739, 0.7598, 0.25], ["S", "8e", 0.0441, 0.5744, 0.1049], ["S", "8e", 0.2088, 0.588, 0.605], ["S", "8e", 0.2914, 0.0768, 0.6012], ["S", "8e", 0.4639, 0.0884, 0.1045]], "relaxed_in": "r²SCAN", "starting_structure": "a measured one from the Crystallography Open Database"}, "notes_on_the_results": {"notes": ["DMFT of the paramagnet at 600 K, by w2dynamics and TRIQS on Fe's d bands alone, which in Quantum ESPRESSO's r²SCAN (with PBEsol's pseudopotentials, remade without their model core charges) without spin are 1.17 eV wide and hold 6 electrons in five orbitals on each Fe. The constrained RPA, by our DFT code, gives U = 1.7 and J = 0.28 eV. They aren't raised where all five orbitals count, so a like crystal in which fewer count is treated as more strongly correlated. Our DFT code gives the width as 1.34 eV, but the results rest on Quantum ESPRESSO's. Without spin, r²SCAN split the d orbitals of the high-spin salts Li₆MnCl₈, MnPS₃ and CoCl₂ about twice as far as PBEsol did. La's empty 4f levels, which r²SCAN puts too low, are left out: Pr, with its 4f electrons in the core, stands in for it.", "The paramagnet is an insulator, with a gap of 0.5 eV, where the bands have none. That counts these bands alone. In r²SCAN the nearest others lie 1.2 eV below the Fermi level and 0.9 eV above it, which is outside the gap if it opens evenly about that level.", "The number of electrons on each Fe fluctuates by ±0.19. Electrons in each orbital, lowest level first (x lies along a, and z at right angles to a and b): e (dz²) 1.96; e (dx²−y²) 1.03; t₂ (dxy) 1.01; t₂ (dyz) 1.00; t₂ (dxz) 1.00. The bands have 1.96, 1.97, 0.94, 0.59 and 0.54. One of the orbitals exchanges electrons with the neighbours too seldom to be sampled, and takes the free ion's self-energy (Hubbard-I).", "Its moment is 3.99 μB at any instant, as a root mean square along one axis, and 3.98 μB of that lasts rather than being screened. The states peak at roughly −1.4, −0.3 and +1.2 eV from the middle of the gap. The gap is found from a self-energy that is continued from imaginary frequencies, so gaps that differ by under about 0.4 eV may differ only by noise."], "on_the_method": {"caveats": ["The paramagnet is an insulator, with a gap of 0.5 eV, where the bands have none. That counts these bands alone."]}}, "run_times": {"this_calculation": ["Quantum ESPRESSO, r²SCAN ground state and orbital-projected bands (68 atoms): 2.4 h on 32 vCPUs (AMD EPYC)."]}}